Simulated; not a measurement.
{"formula": "SrAl4O7", "space_group": "C2/c", "property": "point defect", "of": {"defect": "Al vacancy", "site": ["Al", "8f", 0.1215, 0.4402, 0.7654]}, "method": {"name": "HSE06 supercell at one k-point, with the atoms held where r²SCAN left them after a search in PBEsol, and corrected for its size", "program": "VASP 6.6.1, with our DFT code for the band gap and the permittivities, and pydefect 0.10.1 for the correction", "known_error": "This sort of defect wasn't checked systematically, but donors' levels deeper than 0.1 eV were 0.3 eV from measured ones on average, and anion vacancies' 0.5 eV."}, "notes": ["VASP then ran HSE06 on six of the defect's structures and on the perfect cell, with the atoms held. Those are the states that were stable in r²SCAN or might become so, and the hybrid hasn't tested any other charge. The valence-band top is the perfect cell's highest level, moved by r²SCAN's step from its k-point to the true top, and the gap of 5.5 eV is HSE06's by our DFT code.", "Only the nearest neighbours are listed, so longer bonds may be left out.", "The remaining notes are on the crystal's structure and ground state.", "The gap in r²SCAN is typically 20 to 30% too narrow, by our tests."], "caution": "Some of these results are doubtful; see the notes after them.", "values": {"host_band_gap_eV": 5.55, "stable_charges": [2, 1, 0, -2, -3], "further_charges_may_be_stable": true, "transition_levels": [{"charges": "+2/+1", "above_valence_band_eV": 0.34, "below_conduction_band_eV": 5.21}, {"charges": "+1/0", "above_valence_band_eV": 0.49, "below_conduction_band_eV": 5.06}, {"charges": "0/-2", "above_valence_band_eV": 1.62, "below_conduction_band_eV": 3.93}, {"charges": "-2/-3", "above_valence_band_eV": 3.27, "below_conduction_band_eV": 2.28}]}, "structure": {"cell": {"a": 13.059, "b": 9.03, "c": 5.549, "beta": 106.18}, "sites": [["Sr", "4e", 0, 0.1894, 0.25], ["Al", "8f", 0.1215, 0.4402, 0.7654], ["Al", "8f", 0.1685, 0.0867, 0.7942], ["O", "4e", 0, 0.475, 0.25], ["O", "8f", 0.119, 0.0377, 0.045], ["O", "8f", 0.1249, 0.259, 0.6704], ["O", "8f", 0.1903, 0.445, 0.0971]], "relaxed_in": "r²SCAN", "starting_structure": "a measured one from the Crystallography Open Database"}, "ground_state": {"method": "r²SCAN", "program": "our DFT code", "energy_above_hull_meV_per_atom": 13, "magnetic_order": "none"}, "notes_on_the_results": {"notes": ["Charges from +3 to −3 were calculated, in a supercell of 96 atoms whose images lie 10.6 Å apart. There, at one mean-value k-point, away from Γ, VASP relaxed 52 defect structures with PBEsol, and then, with r²SCAN, the best at each charge that the defect held. A relaxation stops, often at its first step in the second functional, once it is predicted to gain under 4 meV more in the first or 8 meV in the second, and that gain is counted. One that runs out of steps may have up to 50 meV left. The size correction (after Kumagai and Oba) uses a static permittivity of 5.8 to 9.1 by axis. Of two sites it is on the one that is lowest at a charge of −3, by 0.99 eV in PBEsol. Its other charges were started only there, and on another site its levels may differ.", "As the Fermi level rises through the gap, the defect's charge goes from +2 to +1, then 0, then −2, then −3. (+2/+1) lies 0.34 eV above the valence-band top and 5.21 eV below the conduction-band bottom. (+1/0) lies 0.49 eV above the valence-band top and 5.06 eV below the conduction-band bottom. (0/−2) lies 1.62 eV above the valence-band top and 3.93 eV below the conduction-band bottom. It takes more than one electron at once, but there the charge −1 lies 0.06 eV higher, so near that a negative U isn't shown. (−2/−3) lies 3.27 eV above the valence-band top and 2.28 eV below the conduction-band bottom.", "Counting from the valence-band top, the study from r²SCAN's energies, in the same gap, has (+2/+1) at 0.26 eV; (+1/0) at 0.68 eV; (0/−1) at 1.38 eV; (−1/−2) at 1.63 eV; (−2/−3) at 3.31 eV.", "At a charge of −3, its 4 nearest O (at first 1.72 to 1.81 Å away) move by 0.3 to 0.6 Å outwards. At a charge of −2, with one unpaired electron and 86% of the atoms' spin on one O, one Al atom nearby moves 1.0 Å, to lie between two empty sites, and then has 4 O at 1.77 Å. At a charge of 0, with one unpaired electron and 87% of the atoms' spin on one O, one O atom nearby moves 1.0 Å away from the site, and then has 1 O at 1.52 Å and 1 Al at 1.83 Å, while 2 other O atoms move 0.6 to 0.7 Å. At a charge of +1, one O atom nearby moves 2.2 Å, into the empty site, and then has 1 O at 1.37 Å. At a charge of +2, with one unpaired electron and 57% of the atoms' spin on one O, one O atom nearby moves 1.9 Å, into the empty site, and then has 2 O at 1.36 to 1.54 Å.", "At a charge of +1, HSE06 leaves a force of 1.3 eV/Å, net of any in the perfect cell, on an atom, so that state might gain up to some tenths of an eV by relaxing.", "At a charge of +1 and −1 at least one starting structure didn't settle, or rearranged the whole cell, and is left out. At a charge of −1 or above, the vacancy's holes can bond the anions around it in many ways. So further starting structures brought those anions together, or moved one towards the empty site. The most promising new structures, if any, were also relaxed in r²SCAN, and count where it finds them clearly lower. A still lower one isn't ruled out.", "The charge +1 is stable by only 0.07 eV, which is within this method's error, so it may not be stable at all. In the study in r²SCAN, the last hole at a charge of +2 and +1 is bound hardly more deeply, if at all, than one that traps itself in the perfect crystal, which gains 0.90 eV with its self-interaction avoided. So it may belong or pass to the host, and those charges may not be stable. HSE06 often makes so wide a gap too narrow, by a few tenths of an eV or, in the widest, by over 2 eV, so levels may lie further from one edge or both than is given, and one just inside the true gap may be missed."]}, "run_times": {"this_property": ["Our DFT code, r²SCAN single point (24 atoms, 32 k-points): 7 s on 4 vCPUs (AMD EPYC 9R45).", "Our DFT code, HSE06 single point (24 atoms, 24 k-points): 47 s on 16 vCPUs (AMD EPYC).", "Our DFT code, r²SCAN single point with band energies (24 atoms, 60 k-points, bands at 4 k-points): 12 s on 4 vCPUs (AMD EPYC).", "Our DFT code, r²SCAN DFPT Γ-point phonons, permittivity and Born charges with their ground state (24 atoms, 32 k-points, further k-points of its own for the field's response): 2.1 min on 4 vCPUs (Intel Xeon 6975P-C).", "pydefect, finite-size charge corrections, 60 runs: 2 to 4 s each on 4 vCPUs, summing to 2.5 min.", "Its runs, timed or not, include those on the perfect crystal, and the semilocal search for the defect's structures."]}}